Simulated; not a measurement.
{"formula": "Cs4NaU3O12", "space_group": "Im-3m", "property": "band gap", "method": {"name": "HSE06, without phonons or spin–orbit coupling", "program": "dft", "known_error": "In our tests HSE06 and r²SCAN disagreed on which magnets are half-metals, as on Co₂MnSi and Co₂FeSi, and we have no test of one spin's gap against measurement."}, "notes": ["HSE06 exaggerates a metal's splitting of the spins, and can make a half-metal of one that really has no such gap, or no moments.", "The calculation keeps the crystal's symmetry, so it could miss a gap that needs orbitals or charges to order, or atoms to pair.", "The remaining notes are on the crystal's structure and ground state.", "Without a U, r²SCAN can turn an insulating oxide or halide with moments into a metal.", "r²SCAN can give a metal moments that are too large, or that the real one lacks, and can choose the wrong order."], "caution": "The crystal's structure or ground state is in some doubt; see the notes after the results.", "structure": {"cell": {"a": 8.908}, "sites": [["Cs", "8c", 0.25, 0.25, 0.25], ["Na", "2a", 0, 0, 0], ["U", "6b", 0, 0.5, 0.5], ["O", "12d", 0.25, 0, 0.5], ["O", "12e", 0.2885, 0, 0]], "relaxed_in": "r²SCAN", "starting_structure": "a calculated one from the Alexandria database"}, "values": {"band_gap_eV": 0.0, "gap_of_one_spin_eV": 4.08, "sizes_of_the_largest_moments_within_atomic_spheres_μB": {"O": 0.14}}, "ground_state": {"method": "r²SCAN", "program": "dft", "energy_above_hull_meV_per_atom": 41, "band_gap_eV": 0.0, "band_gap_with_spin_orbit_eV": 0.0, "magnetic_order": "ferromagnetic"}, "notes_on_the_results": {"notes": ["It is a half-metal in HSE06: the majority spin has a gap of 4.08 eV, with the Fermi level about 0.4 eV above the gap's lower edge.", "In r²SCAN it is a half-metal too.", "The remaining notes are on the crystal's structure and ground state.", "The ground state's Fermi level lies less than 0.1 eV below a gap of about 2.2 eV, with 1 hole between them for every 20 atoms. A functional without exact exchange, or a high symmetry, can spread out a carrier that the real crystal traps.", "The moments vanish in a run with spin–orbit coupling, so the magnetic order that is given may exist only without it."]}, "run_times": {"this_property": ["HSE06 single point with band energies (20 atoms, 4×4×4 k-mesh, bands at 3 k-points, spin-polarised): 6.4 min on 16 vCPUs (Intel Xeon).", "PBEsol+U single point, 2 runs (20 atoms, 2×2×2 k-mesh, spin-polarised): 20 to 22 s each on 4 vCPUs (Intel Xeon).", "HSE06 single point (20 atoms, 4×4×4 k-mesh, spin-polarised): 2.3 min on 16 vCPUs (Intel Xeon).", "Together these used 2.4 vCPU-hours."]}}